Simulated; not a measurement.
{"formula": "La2Ge2Bi", "space_group": "P4/mbm", "property": "relaxed structure and formation energy", "method": {"name": "r²SCAN+rVV10", "program": "our DFT code"}, "notes": ["A learned potential took the relaxation's first steps, and DFT finished it. No distortion of lower symmetry was looked for, except any that an order of spins or orbitals brings, so the crystal may be unstable against one.", "The hull is built from a list of measured and predicted phases of these elements, in the same method. Most of those were relaxed by a learned potential and then loosely by DFT, which in a few left the potential's cell as it was.", "Without spin–orbit coupling, which lowers free atoms of Tl, Pb, Bi and Po, the cohesive energy is too high.", "The states at the Fermi level are averaged over about 0.1 eV.", "The formation energy is relative to double hcp La, diamond Ge and rhombohedral Bi.", "Our list of phases has no other structure of this formula, so none was compared."], "structure": {"cell": {"a": 7.818, "c": 4.433}, "sites": [["La", "4g", 0.1791, 0.6791, 0], ["Ge", "4h", 0.3857, 0.8857, 0.5], ["Bi", "2b", 0, 0, 0.5]], "relaxed_in": "r²SCAN+rVV10", "before_relaxation": {"source": "a calculated one from the Alexandria database", "space_group": "P4/mbm", "cell": {"a": 7.852, "c": 4.47}, "sites": [["La", "4g", 0.1776, 0.6776, 0], ["Ge", "4h", 0.3839, 0.8839, 0.5], ["Bi", "2b", 0, 0, 0.5]]}}, "values": {"formation_energy_eV_per_atom": -0.901, "energy_above_hull_meV_per_atom": 92, "cohesive_energy_eV_per_atom": 4.73, "band_gap_eV": 0.0, "states_at_fermi_level_per_eV_per_atom": 0.45, "unenhanced_sommerfeld_coefficient_mJ_per_K2_per_mol_of_atoms": 1.05, "density_g_per_cm3": 7.75, "volume_Å3_per_atom": 27.09, "magnetic_order": "none", "formation_energy_with_spin_orbit_eV_per_atom": -0.89, "band_gap_with_spin_orbit_eV": 0.0, "states_at_fermi_level_with_spin_orbit_per_eV_per_atom": 0.49, "dimensions_of_bonding": 3, "is_polar": false, "nearest_neighbours_Å": {"Ge–Ge": 2.53, "Ge–Bi": 3.14, "La–Ge": 3.18}, "neighbours": {"La": "6 Ge (2 at 3.18 and 4 at 3.23 Å), 4 Bi at 3.63 Å and 5 La (1 at 3.96 and 4 at 4.06 Å)", "Ge": "1 Ge at 2.53 Å, 2 Bi at 3.14 Å and 6 La (2 at 3.18 and 4 at 3.23 Å)", "Bi": "4 Ge at 3.14 Å and 8 La at 3.63 Å"}, "lowest_mixture_of_other_formulas": [{"formula": "La6Ge11", "space_group": "P2_1/c", "share_of_atoms": 0.567, "formation_energy_eV_per_atom": -0.832, "structure_is_from": "the Materials Project"}, {"formula": "LaBi", "space_group": "Fm-3m", "share_of_atoms": 0.4, "formation_energy_eV_per_atom": -1.305, "structure_is_from": "the Materials Project"}, {"formula": "Ge", "share_of_atoms": 0.033}], "energy_above_that_mixture_meV_per_atom": 92}, "notes_on_the_results": {"notes": ["The values with spin–orbit coupling rest on a further run, with no atom moved. All the others leave it out. In our tests on six compounds, our DFT code and VASP differed by 0.01 eV per atom on average in the coupling's effect on the formation energy. The coupling's change in the states at the Fermi level is only rough, above all near a band's edge, since its tetrahedra aren't corrected for the bands' curvature.", "No lower state came from starting with parallel spins."], "on_the_method": {"known_error": "On compounds with a large volume per atom in our tests, it missed measured formation enthalpies by 0.06 eV per atom and volumes by 1.7% on average. Its competing phases and elements may have used any of our builds. Put on one zero, their energies agreed within 0.13 meV per atom in nine of ten, but about one magnetic run in fifty ended in another state."}}, "run_times": {"relaxation_and_ground_state": ["The learned potential PET-MAD, first guess at the structure, which DFT may not use (10 atoms): 17 s on 4 vCPUs (AMD EPYC).", "Our DFT code, r²SCAN+rVV10 single point, 5 runs (10 atoms): from 11 s (128 k-points, light settings) to 24 s (128 k-points, spin-polarised, light settings) on 4 vCPUs (Intel Xeon), summing to 1.7 min.", "Our DFT code, r²SCAN+rVV10 relaxation (10 atoms, 160 k-points, 5 steps): 12 s on 16 vCPUs (Intel Xeon).", "Our DFT code, r²SCAN+rVV10 single point with band energies (10 atoms, 160 k-points, bands at 90 k-points): 11 s on 16 vCPUs (Intel Xeon).", "Our DFT code, r²SCAN+rVV10 single point with density of states (10 atoms, 64 k-points, 512-point k-mesh for the density of states): 11 s on 16 vCPUs (Intel Xeon).", "Our DFT code, r²SCAN+rVV10+SOC single point with density of states (10 atoms, 64 k-points, 512-point k-mesh for the density of states): 41 s on 16 vCPUs (Intel Xeon).", "Together these used 28 vCPU-minutes."]}}